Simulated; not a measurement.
{"formula": "Ni", "space_group": "Fm-3m", "property": "plasma frequency and Fermi velocity", "method": {"name": "r²SCAN", "program": "The DFT code and BoltzTraP2 26.3.1", "known_error": "In our tests on 28 metals, its plasma frequencies missed the measured ones by 13% in the median and were mostly too high, most of all in the magnets Fe and FeSn, at 1.7 and 2.6 times the measured."}, "notes": ["BoltzTraP2 interpolated the bands from 1470 irreducible k-points. The sums over the Fermi surface are at 300 K, without spin–orbit coupling. The plasma frequency is Drude's, unscreened. All electrons are taken to have one mean free path λ, which isn't calculated. Correlations that make electrons heavier are left out.", "These are the figures of the magnetic order that is given, and can change much with that order.", "The remaining notes are on the crystal's structure and ground state.", "r²SCAN can give a metal moments that are too large, or that the real one lacks, and can choose the wrong order."], "caution": "The crystal's structure or ground state is in some doubt; see the notes after the results.", "structure": {"cell": {"a": 3.478}, "sites": [["Ni", "4a", 0, 0, 0]], "relaxed_in": "r²SCAN", "starting_structure": "a calculated one from the Open Quantum Materials Database"}, "values": {"plasma_frequency_eV": 7.81, "rms_fermi_velocity_1e5_m_per_s": 4.61, "resistivity_times_mean_free_path_1e-16_ohm_m2": 4.44, "spin_polarisation_of_current_percent": 15}, "measured": ["Measured: plasma energy 4.88 eV (Drude fit by eye to infrared optical constants).", "Measured: plasma energy 4.9 eV.", "Measured on Ni (Fm-3m): product of resistivity and mean free path 18.3 10⁻¹⁶ Ω m² (film, 295 K, by Fuchs' model, Fuchs-Sondheimer fit of resistivity against thickness)."], "ground_state": {"method": "r²SCAN", "program": "dft", "energy_above_hull_meV_per_atom": 0, "magnetic_order": "ferromagnetic"}, "notes_on_the_results": {"notes": ["The mean plasma frequency is 5.93 eV for the majority spin and 5.08 eV for the minority spin, which add in squares. In these sums the two spins have 0.14 and 1.01 states per eV and atom, with root-mean-square velocities of 9.96 and 3.21 × 10⁵ m/s. With one relaxation time, the current's spin polarisation is 15%, in favour of the majority spin.", "The remaining notes are on the crystal's structure and ground state.", "The crystal's relaxation began in space group Im-3m with 1 atom in the primitive cell, and didn't keep that symmetry.", "Only estimates put some other structures of this formula higher, so one may still be lower. They rest partly on a stored DFT result in the DFT code's r²SCAN, and partly on a structure that a learned potential relaxed, and DFT didn't."]}, "run_times": {"this_property": ["r²SCAN single point with band energies, 3 runs (1 atom, 27×27×27 k-mesh, spin-polarised): from 14 s (bands at 550 k-points) to 26 s (bands at 320 k-points) on 4 vCPUs, summing to 56 s.", "BoltzTraP2, band interpolation and Boltzmann transport, 2 runs (1 atom, 5 bands): 19 s (550 irreducible k-points) and 29 s (1,470 irreducible k-points) on 4 vCPUs (AMD EPYC).", "Together these used 6.9 vCPU-minutes."]}}